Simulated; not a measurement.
{"formula": "Zr4In3Al", "space_group": "P4/mmm", "property": "orbital make-up of the electronic states", "method": {"name": "r²SCAN, with Löwdin's projections of the states", "program": "our DFT code", "known_error": "In our tests on 61 crystals, our DFT code and VASP agreed within 0.05 eV on a centre and 1 point on a share nine times in ten, but another choice of orbitals often changes a share by 10 to 60% of itself, and typically moves a centre by 0.1 eV, or by 0.3 for an early metal's d and 0.7 for a metal's p."}, "notes": ["Our DFT code projects the states on free atoms' orbitals, made orthogonal by Löwdin's method, and our own script averages over energy, so counts and shares are approximate.", "A shell's centre is the mean energy of the middle 80% of its filled states, over all its element's atoms, and its marks are the means around their 10% and 90% points. Its count includes its share of the bonds, so a formally empty shell has one too.", "Energies are from the Fermi level, and states are counted down to −17 eV. A shell may have gaps between its marks, so its centre is a mean and needn't be a level. Weight in a distant band can pull a mark far out, and the centre too.", "Densities of states are of both spins, and are converged to about 5%, except beside narrow peaks and in dips. Those at the Fermi level are averaged over about 0.1 eV, so beside a steep edge they take in its tail.", "The rest of the states lies in shells that aren't named, such as most elements' outer s, or in no orbital, as between the atoms. Most metals' empty p shells aren't projected on, so their neighbours' counts and shares take in part of that weight.", "These states are calculated without spin–orbit coupling, which would split In 5p."], "structure": {"cell": {"a": 3.106, "c": 17.624}, "sites": [["Zr", "2g", 0, 0, 0.1264], ["Zr", "2g", 0, 0, 0.3867], ["In", "1c", 0.5, 0.5, 0], ["In", "2h", 0.5, 0.5, 0.2556], ["Al", "1d", 0.5, 0.5, 0.5]], "relaxed_in": "r²SCAN", "starting_structure": "a calculated one from the Alexandria database"}, "values": {"filled_shells": {"Zr 4d": {"electrons_per_atom": 3.1, "centre_eV": -1.58, "lower_mark_eV": -4.6, "upper_mark_eV": -0.3}, "In 5s": {"electrons_per_atom": 1.0, "centre_eV": -6.14, "lower_mark_eV": -8.3, "upper_mark_eV": -3.0}, "In 5p": {"electrons_per_atom": 2.3, "centre_eV": -2.77, "lower_mark_eV": -6.6, "upper_mark_eV": -0.8}, "Al 3p": {"electrons_per_atom": 2.2, "centre_eV": -2.57, "lower_mark_eV": -5.7, "upper_mark_eV": -0.9}}, "states_at_the_fermi_level_per_eV_per_atom": 0.59, "mean_states_per_eV_per_atom_in_ranges_from_the_fermi_level": {"−1.5 to 0 eV": 0.76, "−0.3 to 0 eV": 0.81, "0 to 0.3 eV": 0.5, "0 to 1.5 eV": 0.52}, "shares_at_the_fermi_level_percent": {"Zr 4d": 77, "In 5p": 12, "Al 3p": 4, "In 5s": 1, "the rest": 6}, "states_at_the_fermi_level_per_eV_per_atom_of_its_element": {"Zr 4d": 0.91, "In 5s": 0.023, "In 5p": 0.19, "Al 3p": 0.19}}, "ground_state": {"method": "r²SCAN", "program": "our DFT code", "energy_above_hull_meV_per_atom": 13, "magnetic_order": "none"}, "notes_on_the_results": {"notes": ["Within 1.5 eV of the Fermi level the density of states, per eV and atom and averaged over about 0.1 eV, is highest (0.86) at −0.20 eV. It stays above half of that from −2.98 to +0.58 eV, which reaches beyond those 1.5 eV. Within 1.5 eV of the Fermi level it is lowest (0.35) at +0.70 eV."]}, "run_times": {"this_property": ["Our DFT code, r²SCAN single point with density of states (8 atoms, 363 k-points, 1,764-point k-mesh for the density of states): 13 s on 16 vCPUs (AMD EPYC)."]}}